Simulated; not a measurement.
{"reaction": "AlH2(NHtBu) → AlH2(NH2) + Me2C=CH2", "what": "Loss of an alkene from NHtBu in (tert-butylamido)dihydridoaluminium, in the gas", "ligands": {"NHtBu": "tert-butylamido", "NH2": "amido"}, "about": "Each species is calculated as one uncharged molecule in vacuum, in its lowest form found, whatever its form in a real solid, liquid or vapour. Molecules are chosen to fill series, and some have never been made.", "series": ["Loss of an alkene from NHtBu in MH2(NHtBu), in the gas", "Loss of an alkene from X in AlH2X, in the gas", "Loss of an alkene from NHtBu in Al(NHtBu)Z2, in the gas"], "method": {"program": "The DFT code, in Gaussian basis sets, with all electrons and scalar relativity (X2C).", "structures": "Shapes, conformers and spins were searched with the learned potential OrbMol-v2. The lowest few of each spin were then relaxed in PBE0-D3(BJ), which also gave the harmonic vibrations. That used x2c-TZVPPall on C and H, and the energies' basis on other atoms.", "energies": "Single points on those structures, each with a search for lower electronic states, in x2c-TZVPPall (quadruple zeta from K on) with added diffuse functions, and with no counterpoise correction. Open shells are unrestricted, and so is a singlet where that lowers it. Each species has the spin that is lowest in ωB97M-V, which is the main method. ωB97M(2) is a double hybrid.", "CCSD(T)": "On restricted Hartree–Fock orbitals, in x2c-TZVPPall, plus MP2's change on going to x2c-QZVPPall with added diffuse functions. Hf to Hg instead have cc-pwCVTZ-PP and cc-pwCVQZ-PP, with core potentials. The valence is correlated, with any shells just under it, and the rest is frozen. It isn't extrapolated to a complete basis.", "thermal_terms": "An ideal gas at 1 bar, of rigid rotors with PBE0-D3(BJ)'s unscaled harmonic vibrations. The entropy of modes under about 100 cm⁻¹ is damped by Grimme's formula. Only one conformer counts, so entropies and free energies of floppy molecules are rough. All the methods share these terms, and the spin–orbit shift.", "charges_and_bond_orders": "Intrinsic charges and spin populations come from the DFT code's own form of intrinsic atomic orbitals, and bond orders are Wiberg–Mayer indices in similar orbitals.", "spin_orbit_coupling": "Only degenerate radicals' first-order lowering is counted, from their PBE0 orbitals, or for a free atom from the DFT code's built-in PBE atom."}, "check_against_measurements": "This kind of step is unchecked, as the check had no such case. On 16 measured enthalpies of reductive elimination (of H2, CH4, SiH4 or a halogen, mostly from groups 13 and 14), ωB97M-V is off by a mean of 11 kJ/mol (3.7%), and passes the marks that were set beforehand.", "check_of_the_search": "Of 139 random reactions that were searched again, with 2.5 times the effort and other random starts, 0 of 263 species and 2 of 32 saddles came out over 4 kJ/mol lower. The largest fall in a barrier was 41 kJ/mol (13%). The reaction enthalpies moved by a mean of 0.1 kJ/mol (0.04%). That leaves out 1 whose repeat hadn't ended.", "products_less_reactants": {"enthalpy_at_298_K_kJ_per_mol": {"ωB97M-V": 58.2, "PBE0-D3(BJ)": 65.2, "r²SCAN-D4": 58.6, "ωB97M(2)": 61.3, "CCSD(T)": 58.2}, "agreement": "The 5 values agree on its sign. They span 7 kJ/mol, or 12% of ωB97M-V's.", "its_parts_kJ_per_mol": {"ωB97M-V electronic energy": 68.4, "spin–orbit shift": 0.0, "PBE0-D3(BJ) zero-point energy": -13.8, "heating to 298 K": 3.6}, "PBE0-D3(BJ)_entropy_at_298_K_J_per_mol_K": 172, "ωB97M-V_Gibbs_energy_at_1_bar_kJ_per_mol": {"298 K": 7, "500 K": -29, "700 K": -64}, "D3(BJ)_dispersion's_part_of_PBE0's_value_kJ_per_mol": 13.1}, "barrier": {"path": "One step, in the reactant's spin, in which a hydrogen moves from the alkyl group's second carbon to the ligand's donor atom, whose bond to that group breaks. No other mechanism was searched, and one may be faster.", "search": "It's the lowest found in 24 tries with the learned potential OrbMol-v2, refined in PBE0-D3(BJ). Only the potential's own saddle, which lies close by, was followed downhill to both sides.", "check_against_measurements": "This kind of step is unchecked, as the check had no such case. A check on 9 measured activation energies (of β-hydride elimination from alkyls of B, Al and Ga, and of the decay of SiH4, Si2H6 and GeH4) missed its marks, as only 5 gave a saddle in PBE0. With ωB97M-V added for such saddles, 9 of the same cases give one, and ωB97M-V is off by a mean of 10 kJ/mol (6.3%), and most on Si2H6, whose saddle lies under its products. Its changes between like molecules are 83% off, and too few are clear for a verdict.", "from_the_separate_reactants_to_the_saddle_without_tunnelling": {"enthalpy_at_298_K_kJ_per_mol": {"ωB97M-V": 309.6, "PBE0-D3(BJ)": 298.0, "r²SCAN-D4": 296.1, "ωB97M(2)": 315.6, "CCSD(T)": 315.0}, "agreement": "The 5 values agree on its sign. They span 19 kJ/mol, or 6% of ωB97M-V's.", "its_parts_kJ_per_mol": {"ωB97M-V electronic energy": 329.5, "spin–orbit shift": 0.0, "PBE0-D3(BJ) zero-point energy": -19.8, "heating to 298 K": -0.1}, "PBE0-D3(BJ)_entropy_at_298_K_J_per_mol_K": 3, "ωB97M-V_Gibbs_energy_at_1_bar_kJ_per_mol": {"298 K": 309, "500 K": 308, "700 K": 307}, "D3(BJ)_dispersion's_part_of_PBE0's_value_kJ_per_mol": -2.8}, "saddle_in_PBE0-D3(BJ)": {"imaginary_wavenumber_cm⁻¹": 1331, "breaking": [{"bond": "C–H", "length_Å": 1.667, "order": 0.3}, {"bond": "N–C", "length_Å": 1.597, "order": 0.81}], "forming": [{"bond": "N–H", "length_Å": 1.159, "order": 0.55}], "moving_hydrogen's_intrinsic_charge_e": 0.3, "centre's_intrinsic_charge_e": 0.86, "atoms_Å": "Al 0.000 0.000 0.000; H 0.735 -1.302 0.490; H 0.245 0.683 -1.405; C -2.475 -0.712 -0.087; C -2.616 0.526 0.785; C -3.217 1.692 0.026; C -3.160 0.200 2.135; N -1.117 0.890 1.197; H -3.445 -1.047 -0.454; H -2.050 -1.542 0.487; H -1.884 -0.533 -1.012; H -2.644 1.966 -0.865; H -4.230 1.436 -0.285; H -3.287 2.567 0.677; H -1.518 0.472 2.201; H -3.815 0.971 2.544; H -3.614 -0.787 2.216; H -1.037 1.895 1.313"}}, "rates": {"method": "Transition-state theory for this one path, with no tunnelling or recrossing. It's capped where the step or its reverse would outrun the collisions of hard spheres 5 Å across. It's the forward rate alone, in the high-pressure limit, so a small molecule at a reactor's pressure can be far slower, and a surface far faster. The rates aren't checked against measurements, and an error of 10 kJ/mol changes one 8-fold at 300 °C. The methods share their entropies, whose error can be tenfold too, and isn't in the spread.", "200 °C": {"log10_of_the_rate_per_s": {"ωB97M-V": -21.0, "PBE0-D3(BJ)": -19.7, "r²SCAN-D4": -19.5, "ωB97M(2)": -21.7, "CCSD(T)": -21.6}, "spread_across_methods_in_powers_of_ten": 2.2, "in_ωB97M-V": {"set_by": "the saddle", "ΔH_kJ_per_mol": 310, "log10_of_the_prefactor_of_exp(−ΔH/RT)_per_s": 13.2}}, "300 °C": {"log10_of_the_rate_per_s": {"ωB97M-V": -14.9, "PBE0-D3(BJ)": -13.9, "r²SCAN-D4": -13.7, "ωB97M(2)": -15.5, "CCSD(T)": -15.4}, "spread_across_methods_in_powers_of_ten": 1.8, "in_ωB97M-V": {"set_by": "the saddle", "ΔH_kJ_per_mol": 310, "log10_of_the_prefactor_of_exp(−ΔH/RT)_per_s": 13.3}}, "400 °C": {"log10_of_the_rate_per_s": {"ωB97M-V": -10.7, "PBE0-D3(BJ)": -9.8, "r²SCAN-D4": -9.6, "ωB97M(2)": -11.1, "CCSD(T)": -11.1}, "spread_across_methods_in_powers_of_ten": 1.5, "in_ωB97M-V": {"set_by": "the saddle", "ΔH_kJ_per_mol": 310, "log10_of_the_prefactor_of_exp(−ΔH/RT)_per_s": 13.4}}}, "species": [{"species": "AlH2(NHtBu)", "name": "(tert-butylamido)dihydridoaluminium", "formula": "C4H12AlN", "spin": "singlet", "starts_relaxed": {"by the learned potential": 32, "by DFT, until clearly higher": 2}, "in_PBE0-D3(BJ)": {"bonds_to_the_centre": [{"ligand": "H", "count": 2, "distances_Å": {"Al–H": 1.584}, "bond_order": 0.93, "relaxed_force_constant_N_per_m": 211, "ligand's_intrinsic_charge_e": -0.23}, {"ligand": "NHtBu", "count": 1, "distances_Å": {"Al–N": 1.77}, "bond_order": 1.03, "relaxed_force_constant_N_per_m": 385, "ligand's_intrinsic_charge_e": -0.34}], "angles_degrees": {"H–Al–H": [123], "H–Al–N": [115, 122]}, "centre's_charge_e": {"intrinsic": 0.8, "Bader": 2.28}, "dipole_moment_D": 1.35, "highest_filled_level_eV": -6.9, "orbital_gap_eV": 6.15, "zero_point_energy_kJ_per_mol": 398.9, "entropy_at_298_K_J_per_mol_K": 370, "strongest_harmonic_infrared_bands_[cm⁻¹,km/mol]": [[589, 225], [776, 195], [1271, 120], [1922, 183], [1935, 168]], "atoms_Å": "Al 0.000 0.000 0.000; H 1.448 -0.270 0.582; H -0.277 0.924 -1.252; C -3.181 -2.331 0.462; C -2.757 -0.885 0.718; C -3.187 -0.016 -0.454; C -3.424 -0.380 1.997; N -1.308 -0.821 0.866; H -4.266 -2.414 0.366; H -2.866 -2.975 1.286; H -2.721 -2.704 -0.454; H -2.728 -0.355 -1.385; H -4.270 -0.054 -0.576; H -2.900 1.027 -0.297; H -4.512 -0.435 1.923; H -3.140 0.656 2.190; H -3.114 -0.982 2.855; H -1.012 -1.388 1.650"}}, {"species": "AlH2(NH2)", "name": "amidodihydridoaluminium", "formula": "H4AlN", "spin": "singlet", "starts_relaxed": {"by the learned potential": 24, "by DFT, until clearly higher": 3}, "in_PBE0-D3(BJ)": {"bonds_to_the_centre": [{"ligand": "H", "count": 2, "distances_Å": {"Al–H": 1.582}, "bond_order": 0.92, "relaxed_force_constant_N_per_m": 214, "ligand's_intrinsic_charge_e": -0.24}, {"ligand": "NH2", "count": 1, "distances_Å": {"Al–N": 1.766}, "bond_order": 1.02, "relaxed_force_constant_N_per_m": 396, "ligand's_intrinsic_charge_e": -0.39}], "angles_degrees": {"H–Al–H": [124], "H–Al–N": [118]}, "centre's_charge_e": {"intrinsic": 0.87, "Bader": 2.29}, "dipole_moment_D": 1.14, "highest_filled_level_eV": -7.62, "orbital_gap_eV": 6.84, "zero_point_energy_kJ_per_mol": 101.8, "entropy_at_298_K_J_per_mol_K": 252, "strongest_harmonic_infrared_bands_[cm⁻¹,km/mol]": [[441, 203], [605, 149], [734, 121], [830, 194], [1934, 347]], "atoms_Å": "Al 0.000 0.000 0.000; H -0.380 0.913 -1.234; H 1.346 -0.821 0.121; N -1.155 -0.109 1.331; H -2.043 0.364 1.366; H -1.025 -0.657 2.165"}}, {"species": "Me2C=CH2", "name": "isobutene", "formula": "C4H8", "smiles": "C=C(C)C", "spin": "singlet"}], "run_times": ["search over shapes, conformers and spins, with the learned potential OrbMol-v2, 3 runs (6 to 18 atoms): 18 to 100 s each on 4 vCPUs (AMD EPYC, Intel Xeon).", "PBE0-D3(BJ) relaxations and vibrations, in the DFT code (18 atoms): 121 s on 8 vCPUs (AMD EPYC).", "single points in four functionals, with PBE0's charges and bond orders, in the DFT code, 2 runs (18 atoms): 73 to 99 s each on 8 vCPUs (AMD EPYC).", "PBE0-D3(BJ) relaxations and vibrations, in the DFT code, 2 runs (6 to 12 atoms): 16 to 60 s each on 4 vCPUs (AMD EPYC).", "single points in four functionals, with PBE0's charges and bond orders, in the DFT code, 2 runs (6 to 12 atoms): 25 to 53 s each on 4 vCPUs (AMD EPYC).", "CCSD(T) in a triple-zeta basis, and MP2 in a quadruple-zeta one, in the DFT code, 2 runs (18 atoms): 110 to 124 s each on 16 vCPUs (AMD EPYC).", "CCSD(T) in a triple-zeta basis, and MP2 in a quadruple-zeta one, in the DFT code (6 atoms): 10 s on 4 vCPUs (AMD EPYC).", "CCSD(T) in a triple-zeta basis, and MP2 in a quadruple-zeta one, in the DFT code (12 atoms): 16 s on 8 vCPUs (AMD EPYC).", "search for the saddle point, with the learned potential OrbMol-v2 (18 atoms): 379 s on 4 vCPUs (AMD EPYC).", "PBE0-D3(BJ) saddle search and vibrations, in the DFT code (18 atoms): 80 s on 8 vCPUs (AMD EPYC)."]}